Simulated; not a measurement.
{"series": "recombinative desorption, as the site changes (reaction: Cl* + H* → HCl(g); crystal: Si; face: (001)-2×1; cover of the other sites: none; a guest atom: with one As atom just under the site)", "what_changes": "the site", "about": "These values are gathered from the members' own records, and the series may have further members that aren't given here. A pair of members is compared in the methods that have both. The methods disagree on it if two put it in opposite orders, each by more than any stated margin, and it's otherwise too close to tell if one is within that margin. Signs are counted likewise. A percentage is null where the mean size is within the margin. Agreement between methods doesn't show that they're right.", "quantities": [{"quantity": "the largest rise on the whole way from the reactants to the products, any desorption included, in eV", "methods_and_checks": ["Plane-wave PAW DFT on slabs in the DFT code, with no zero-point terms. A learned potential proposed the structures, r²SCAN+rVV10 converged them, and any other method is a single point on those. This sort of step missed our check against measurements. Against 6 measured barriers to the desorption of H₂ from Si, Ge and diamond, and of HCl and HBr from Ge, with zero-point terms added and the lowest of our mechanisms for each, r²SCAN+rVV10 was off by 0.33 eV on average (15% of their mean size), and too high in 4. On the same structures the error was 0.34 eV (15%) in HSE06-D3(BJ), 0.43 eV (19%) in rev-vdW-DF2, 0.49 eV (21%) in RPBE. Of 8 differences over 0.3 eV between those cases, r²SCAN+rVV10 had the right sign in 8, and was off by 0.63 eV (39%) on average. Most of the references rest on desorption peaks with an assumed prefactor, and are uncertain by about 15%. The largest misses, on diamond, are each for one mechanism. RPBE has no dispersion term, so can put a state that dispersion binds, as it does a large adsorbed molecule, far too high. The methods' agreement is therefore also counted without it."], "members": [{"member": "at neighbouring atoms of two dimers in one row (Si–Cl and Si–H)", "note": "No saddle was found. The program warned of one of its states in HSE06-D3(BJ).", "r²SCAN+rVV10": 2.92, "HSE06-D3(BJ)": 2.89, "rev-vdW-DF2": 2.61, "RPBE": 2.28}, {"member": "at the two atoms of one dimer (Si–Cl and Si–H)", "note": "No saddle was found. Its own record lists a doubt. The program warned of one of its states in HSE06-D3(BJ).", "r²SCAN+rVV10": 2.98, "HSE06-D3(BJ)": 2.94, "rev-vdW-DF2": 2.65, "RPBE": 2.32}], "agreement": {"margin": 0.03, "all methods but RPBE": {"on_each_member's_sign": {"agree": 2, "disagree": 0}, "on_each_pair's_order": {"agree": 1, "disagree": 0}}, "all methods": {"on_each_member's_sign": {"agree": 2, "disagree": 0}, "on_each_pair's_order": {"agree": 1, "disagree": 0}}, "HSE06-D3(BJ) against r²SCAN+rVV10": {"on_each_member's_sign": {"agree": 2, "disagree": 0}, "on_each_pair's_order": {"agree": 1, "disagree": 0}, "mean_difference": -0.035, "mean_absolute_difference_as_percent_of_the_mean_size": 1.2, "mean_absolute_difference_in_changes_between_members_as_percent_of_their_mean_size": 16.7}, "rev-vdW-DF2 against r²SCAN+rVV10": {"on_each_member's_sign": {"agree": 2, "disagree": 0}, "on_each_pair's_order": {"agree": 1, "disagree": 0}, "mean_difference": -0.32, "mean_absolute_difference_as_percent_of_the_mean_size": 10.8, "mean_absolute_difference_in_changes_between_members_as_percent_of_their_mean_size": 33.3}, "RPBE against r²SCAN+rVV10": {"on_each_member's_sign": {"agree": 2, "disagree": 0}, "on_each_pair's_order": {"agree": 1, "disagree": 0}, "mean_difference": -0.65, "mean_absolute_difference_as_percent_of_the_mean_size": 22.0, "mean_absolute_difference_in_changes_between_members_as_percent_of_their_mean_size": 33.3}}}, {"quantity": "the reaction energy, in eV", "methods_and_checks": ["Plane-wave PAW DFT on slabs in the DFT code, with no zero-point terms. A learned potential proposed the structures, r²SCAN+rVV10 converged them, and any other method is a single point on those. This sort of step missed our check against measurements. Against 6 measured barriers to the desorption of H₂ from Si, Ge and diamond, and of HCl and HBr from Ge, with zero-point terms added and the lowest of our mechanisms for each, r²SCAN+rVV10 was off by 0.33 eV on average (15% of their mean size), and too high in 4. On the same structures the error was 0.34 eV (15%) in HSE06-D3(BJ), 0.43 eV (19%) in rev-vdW-DF2, 0.49 eV (21%) in RPBE. Of 8 differences over 0.3 eV between those cases, r²SCAN+rVV10 had the right sign in 8, and was off by 0.63 eV (39%) on average. Most of the references rest on desorption peaks with an assumed prefactor, and are uncertain by about 15%. The largest misses, on diamond, are each for one mechanism. RPBE has no dispersion term, so can put a state that dispersion binds, as it does a large adsorbed molecule, far too high. The methods' agreement is therefore also counted without it."], "members": [{"member": "at neighbouring atoms of two dimers in one row (Si–Cl and Si–H)", "note": "The program warned of one of its states in HSE06-D3(BJ).", "r²SCAN+rVV10": 2.92, "HSE06-D3(BJ)": 2.89, "rev-vdW-DF2": 2.61, "RPBE": 2.28}, {"member": "at the two atoms of one dimer (Si–Cl and Si–H)", "note": "Its own record lists a doubt. The program warned of one of its states in HSE06-D3(BJ).", "r²SCAN+rVV10": 2.98, "HSE06-D3(BJ)": 2.94, "rev-vdW-DF2": 2.65, "RPBE": 2.32}], "agreement": {"margin": 0.03, "all methods but RPBE": {"on_each_member's_sign": {"agree": 2, "disagree": 0}, "on_each_pair's_order": {"agree": 1, "disagree": 0}}, "all methods": {"on_each_member's_sign": {"agree": 2, "disagree": 0}, "on_each_pair's_order": {"agree": 1, "disagree": 0}}, "HSE06-D3(BJ) against r²SCAN+rVV10": {"on_each_member's_sign": {"agree": 2, "disagree": 0}, "on_each_pair's_order": {"agree": 1, "disagree": 0}, "mean_difference": -0.035, "mean_absolute_difference_as_percent_of_the_mean_size": 1.2, "mean_absolute_difference_in_changes_between_members_as_percent_of_their_mean_size": 16.7}, "rev-vdW-DF2 against r²SCAN+rVV10": {"on_each_member's_sign": {"agree": 2, "disagree": 0}, "on_each_pair's_order": {"agree": 1, "disagree": 0}, "mean_difference": -0.32, "mean_absolute_difference_as_percent_of_the_mean_size": 10.8, "mean_absolute_difference_in_changes_between_members_as_percent_of_their_mean_size": 33.3}, "RPBE against r²SCAN+rVV10": {"on_each_member's_sign": {"agree": 2, "disagree": 0}, "on_each_pair's_order": {"agree": 1, "disagree": 0}, "mean_difference": -0.65, "mean_absolute_difference_as_percent_of_the_mean_size": 22.0, "mean_absolute_difference_in_changes_between_members_as_percent_of_their_mean_size": 33.3}}}]}